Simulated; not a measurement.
{"material": "amorphous SiO₂/largely crystalline HfO₂ with an oxide layer of Ta", "family": "dipole layers between amorphous silica and largely crystalline hafnia", "design": {"dopant": "Ta", "codopant": null, "share": 50}, "added_cations_1e14_per_cm2": {"Ta": 7.26}, "method": "Learned potentials made this structure. NEP89 quenched the two films, and PET-MAD relaxed them, and then, with every mass set to 25 u, melted the middle of the stack at 5000 K, held it at 3200 K for 4.5 ps, cooled it to 1400 K in 9 ps and then to 100 K, and relaxed it. r²SCAN at 500 eV (PAW, Γ point, dipole correction) then relaxed it for up to 12 steps, towards 0.12 eV/Å. Atoms tagged 0 stayed where the potentials put them, and those tagged 2 moved as one body. The undoped stacks' and crystalline oxides' values were calculated beforehand in the DFT code, with the same PAW files. A threshold shift is the vacuum step of a blank, which is the same stack with a layer of HfO₂, less this stack's.", "check_against_measurements": "This method missed its check: for six elements, differences between mean shifts were 0.32 V off, where 0.25 was allowed and predicting no change gives 0.44. That supports a large change's direction, and not its size. The other quantities are unchecked.", "limits": "There is no silicon channel, gate metal or fixed charge, and the layer was put at the interface by hand. The potentials have no explicit long-range electrostatics. PET-MAD's energies favour large dipoles more than r²SCAN's do, so it probably exaggerates differences between layers. The slab's free faces can set its gap. The melt's height is fixed by an assumed volume for each oxide, which the added thickness mostly repeats.", "note": "This is one small glass. Its step scatters from glass to glass by 0.6 to 1.2 V, depending on the layer, so only the mean of many is a prediction. A state's shares are as the DFT code divides it among the atoms, and another division would give other shares.", "zero_of_the_shifts": "The blank only adds HfO₂ to HfO₂, which should shift nothing, yet its vacuum step lies 0.26 ± 0.05 V from that of the stack with no layer, for an unknown cause. So the zero of these shifts is unsure by about that much, and those from the blank were mostly more negative than the measured ones. This layer's mean shift is negative from the blank and positive from the stack with no layer, so the calculation doesn't show which way it moves a threshold.", "threshold_shift_of_all_cells_V": {"mean": -0.119, "standard_error": 0.067, "cells": 127, "mean_from_the_stack_with_no_layer": 0.142}, "r2SCAN": {"vacuum_step_hafnia_less_silica_eV": -0.454, "slab_gap_eV": 3.756, "highest_filled_state_shares": {"O": 0.94, "Si": 0.0, "Hf": 0.06, "Ta": 0.0}, "lowest_empty_state_shares": {"O": 0.35, "Si": 0.01, "Hf": 0.07, "Ta": 0.57}, "threshold_shift_V": 0.0, "largest_force_left_eV_per_angstrom": 0.375, "dopants": {"Ta": {"effective_coordination_number": 4.96, "oxygen_bond_angstrom": 1.928, "share_of_its_oxygens_on_Si": 0.23, "share_of_its_oxygens_on_Hf": 0.69}}, "Si_O_Si_bridges": 43, "oxygens_on_one_Si": 10, "O_O_bonds": 0}, "structure_from_the_learned_potentials": {"cell_angstrom": [10.5, 10.5, 30.0], "elements": "O O Si Si Si O O O Si O O Si O O Si O Si O Si Si O O O O O Si O Si O O O O Si O Si Si O O Si O O O O Si O O O O O O Si O O Si O O O O O O Si O Si O Si Si O O O Si Si O O O O O O O Hf O O Hf O Hf O Hf Hf O Hf O Hf Hf O O Hf O O O Hf O O O O O O Hf O O Hf O O Hf O O Hf O Hf O Hf O Hf Hf Hf O Hf O Hf O O O Hf O O O O O O O O O Hf O O Hf O O O Ta O O O Ta O O O O Ta O O O Ta Ta Ta O O O O Ta O Ta O O", "tags": "1110001110011001101110100001111000000010001001111010111100111110101110002211112111212211122112112221222112211121111121111221221112121211221111121111111111111111111111111111", "positions_angstrom": [[5.518, 0.191, 11.342], [9.644, 0.916, 10.496], [0.716, 6.634, 11.198], [5.177, 0.056, 6.945], [10.236, 8.836, 7.331], [8.065, 0.122, 8.644], [9.997, 3.256, 11.772], [2.677, 9.994, 10.457], [6.19, 1.604, 11.942], [1.141, 4.42, 7.725], [4.697, 5.555, 5.765], [10.357, 4.334, 12.966], [5.106, 2.491, 12.772], [2.021, 5.082, 5.36], [1.091, 3.98, 6.158], [9.118, 4.993, 13.804], [2.987, 9.429, 14.724], [6.965, 6.523, 6.908], [9.121, 10.117, 9.734], [4.763, 5.308, 9.397], [1.142, 6.221, 9.665], [5.476, 10.496, 8.508], [8.066, 6.892, 9.271], [4.266, 1.364, 6.546], [8.49, 2.088, 6.915], [3.159, 6.142, 5.89], [2.283, 10.496, 5.575], [5.401, 0.919, 9.844], [7.486, 1.49, 12.901], [1.497, 1.92, 10.517], [5.026, 6.952, 9.344], [9.384, 10.019, 6.535], [2.674, 8.983, 6.088], [4.204, 9.258, 6.666], [2.622, 1.268, 6.558], [8.585, 3.684, 6.572], [8.774, 4.814, 7.752], [2.877, 6.382, 7.478], [2.537, 0.971, 9.719], [6.706, 0.15, 6.339], [2.934, 7.616, 5.206], [1.292, 8.655, 6.92], [1.623, 7.9, 11.649], [8.154, 0.487, 7.066], [1.854, 2.555, 5.98], [8.374, 9.154, 10.767], [3.253, 4.727, 9.357], [3.069, 9.664, 13.108], [5.184, 5.299, 11.009], [9.471, 7.399, 7.138], [3.0, 6.245, 15.305], [7.084, 4.106, 5.981], [6.844, 7.279, 11.519], [0.134, 1.804, 11.383], [6.456, 2.104, 10.369], [4.24, 7.944, 11.61], [10.009, 3.853, 5.725], [5.543, 4.683, 8.128], [6.588, 4.982, 17.095], [9.624, 6.957, 11.319], [8.242, 7.547, 10.733], [0.858, 5.421, 12.288], [2.916, 8.903, 11.678], [2.164, 1.002, 8.118], [5.349, 6.972, 10.967], [2.068, 5.464, 8.541], [6.334, 4.493, 14.342], [3.979, 1.683, 9.775], [0.571, 3.41, 14.106], [8.352, 6.4, 7.771], [6.032, 5.204, 6.655], [10.206, 9.215, 8.912], [9.377, 3.231, 23.149], [1.872, 10.092, 22.53], [10.062, 1.638, 21.17], [1.507, 10.056, 15.106], [1.165, 5.653, 18.348], [2.427, 4.587, 20.576], [3.314, 8.492, 22.979], [4.787, 1.142, 17.911], [5.051, 5.525, 21.931], [8.344, 8.934, 19.043], [9.956, 8.575, 24.794], [5.964, 3.393, 22.158], [1.902, 1.497, 24.455], [3.083, 1.455, 22.792], [5.693, 6.852, 16.976], [3.803, 7.771, 20.6], [3.325, 1.625, 16.539], [4.131, 3.274, 22.945], [8.689, 1.312, 22.944], [0.269, 10.1, 20.834], [7.327, 0.169, 18.53], [6.813, 4.648, 23.689], [6.001, 10.343, 21.845], [9.954, 0.185, 18.913], [9.768, 6.925, 22.908], [7.215, 7.638, 24.72], [5.939, 6.512, 23.768], [7.676, 0.822, 21.054], [9.882, 10.066, 22.654], [1.507, 3.447, 22.655], [1.983, 8.543, 24.609], [6.881, 2.116, 23.248], [1.471, 8.799, 19.968], [0.628, 6.818, 24.369], [1.726, 6.707, 22.67], [2.352, 0.16, 18.186], [3.107, 4.93, 18.756], [9.994, 3.293, 19.126], [1.895, 4.922, 24.678], [0.479, 10.363, 17.053], [8.934, 9.346, 16.884], [1.463, 5.932, 15.611], [5.846, 10.04, 17.293], [6.704, 8.902, 20.528], [8.722, 5.135, 22.91], [9.964, 4.94, 21.116], [8.468, 1.752, 19.496], [4.659, 3.038, 15.926], [9.544, 5.335, 19.166], [3.026, 5.068, 22.97], [0.514, 3.28, 24.349], [7.582, 5.745, 19.597], [8.385, 8.435, 23.315], [9.898, 1.315, 24.637], [3.864, 1.759, 19.607], [7.359, 3.465, 20.647], [6.2, 8.624, 15.857], [7.382, 10.228, 23.313], [0.759, 3.299, 20.757], [9.918, 5.106, 24.69], [9.738, 7.367, 15.352], [5.399, 8.283, 22.532], [7.387, 6.759, 22.218], [2.234, 1.698, 20.848], [3.944, 6.658, 24.03], [4.31, 10.416, 23.217], [4.198, 10.253, 20.166], [6.781, 7.965, 18.215], [5.789, 7.096, 20.674], [5.005, 1.651, 21.337], [2.875, 3.042, 18.18], [0.69, 10.165, 24.243], [4.846, 3.582, 19.646], [3.983, 10.307, 15.698], [8.229, 9.64, 14.081], [8.042, 1.107, 14.696], [1.162, 8.429, 17.182], [9.33, 8.77, 20.736], [9.332, 5.146, 16.888], [8.102, 4.805, 15.43], [7.26, 6.606, 15.426], [5.032, 5.958, 18.962], [2.867, 2.019, 14.473], [9.562, 7.245, 18.421], [3.156, 9.05, 19.208], [6.695, 0.682, 15.812], [9.821, 0.869, 15.393], [3.571, 5.219, 14.169], [4.731, 3.688, 14.219], [8.138, 8.416, 15.433], [1.043, 1.631, 14.495], [8.145, 2.92, 15.335], [1.271, 1.723, 16.494], [3.802, 5.943, 16.709], [3.215, 7.818, 14.941], [0.294, 6.806, 16.861], [7.39, 2.838, 18.192], [6.486, 4.278, 18.935], [0.458, 1.024, 12.773], [4.332, 8.514, 17.804]]}, "structure_after_r2SCAN": {"cell_angstrom": [10.5, 10.5, 30.0], "elements": "O O Si Si Si O O O Si O O Si O O Si O Si O Si Si O O O O O Si O Si O O O O Si O Si Si O O Si O O O O Si O O O O O O Si O O Si O O O O O O Si O Si O Si Si O O O Si Si O O O O O O O Hf O O Hf O Hf O Hf Hf O Hf O Hf Hf O O Hf O O O Hf O O O O O O Hf O O Hf O O Hf O O Hf O Hf O Hf O Hf Hf Hf O Hf O Hf O O O Hf O O O O O O O O O Hf O O Hf O O O Ta O O O Ta O O O O Ta O O O Ta Ta Ta O O O O Ta O Ta O O", "tags": "1110001110011001101110100001111000000010001001111010111100111110101110002211112111212211122112112221222112211121111121111221221112121211221111121111111111111111111111111111", "positions_angstrom": [[5.696, 0.169, 11.237], [9.703, 0.93, 10.424], [0.807, 6.711, 11.122], [5.177, 0.056, 6.945], [10.236, 8.836, 7.331], [8.065, 0.122, 8.644], [10.226, 3.299, 11.612], [2.901, 9.877, 10.238], [6.46, 1.546, 11.78], [1.141, 4.42, 7.725], [4.697, 5.555, 5.765], [10.667, 4.349, 12.798], [5.42, 2.393, 12.679], [2.021, 5.082, 5.36], [1.091, 3.98, 6.158], [9.436, 4.993, 13.612], [3.424, 9.44, 14.46], [6.965, 6.523, 6.908], [9.129, 10.121, 9.723], [4.774, 5.286, 9.402], [1.144, 6.313, 9.571], [5.476, 10.496, 8.508], [8.109, 6.887, 9.277], [4.266, 1.364, 6.546], [8.49, 2.088, 6.915], [3.159, 6.142, 5.89], [2.283, 10.496, 5.575], [5.447, 0.947, 9.8], [7.847, 1.36, 12.552], [1.62, 1.67, 10.684], [5.083, 6.918, 9.35], [9.384, 10.019, 6.535], [2.674, 8.983, 6.088], [4.204, 9.258, 6.666], [2.622, 1.268, 6.558], [8.585, 3.684, 6.572], [8.774, 4.814, 7.752], [2.877, 6.382, 7.478], [2.629, 0.903, 9.69], [6.706, 0.15, 6.339], [2.934, 7.616, 5.206], [1.292, 8.655, 6.92], [1.704, 7.985, 11.554], [8.154, 0.487, 7.066], [1.854, 2.555, 5.98], [8.402, 9.154, 10.768], [3.245, 4.747, 9.386], [3.274, 9.757, 12.868], [5.267, 5.234, 10.986], [9.471, 7.399, 7.138], [3.534, 6.25, 15.003], [7.084, 4.106, 5.981], [6.934, 7.218, 11.527], [0.17, 1.757, 11.388], [6.547, 2.116, 10.215], [4.329, 7.852, 11.598], [10.009, 3.853, 5.725], [5.543, 4.683, 8.128], [7.134, 4.739, 16.802], [9.716, 6.992, 11.316], [8.316, 7.542, 10.734], [1.113, 5.47, 12.117], [3.068, 8.875, 11.529], [2.164, 1.002, 8.118], [5.45, 6.9, 10.962], [2.068, 5.464, 8.541], [6.771, 4.268, 14.227], [4.022, 1.707, 9.763], [1.01, 3.464, 13.878], [8.352, 6.4, 7.771], [6.032, 5.204, 6.655], [10.206, 9.215, 8.912], [9.865, 2.931, 22.833], [2.359, 9.791, 22.214], [10.571, 1.379, 20.877], [2.016, 10.07, 15.013], [1.708, 5.424, 18.098], [2.96, 4.37, 20.386], [3.802, 8.192, 22.662], [5.243, 1.1, 17.552], [5.573, 5.242, 21.593], [8.785, 8.663, 18.763], [10.443, 8.275, 24.477], [6.426, 3.119, 21.823], [2.39, 1.196, 24.139], [3.57, 1.155, 22.476], [6.285, 6.688, 16.736], [4.373, 7.435, 20.066], [3.638, 1.503, 16.303], [4.619, 2.973, 22.628], [9.176, 1.012, 22.628], [0.764, 9.833, 20.526], [7.765, -0.107, 18.147], [7.3, 4.347, 23.373], [6.501, 10.079, 21.563], [10.438, -0.041, 18.648], [10.256, 6.625, 22.591], [7.702, 7.338, 24.404], [6.427, 6.211, 23.452], [8.212, 0.489, 20.71], [10.37, 9.766, 22.337], [1.994, 3.147, 22.339], [2.47, 8.243, 24.292], [7.347, 1.793, 22.86], [2.036, 8.622, 19.65], [1.116, 6.518, 24.052], [2.213, 6.407, 22.354], [2.874, 0.003, 17.821], [3.619, 4.709, 18.59], [10.49, 3.023, 18.815], [2.382, 4.622, 24.362], [0.941, 10.144, 16.843], [9.469, 9.023, 16.663], [2.051, 5.783, 15.376], [6.3, 10.083, 16.807], [7.224, 8.663, 20.283], [9.209, 4.835, 22.593], [10.48, 4.619, 20.824], [8.95, 1.495, 19.182], [4.839, 3.066, 15.762], [10.078, 5.06, 18.889], [3.513, 4.768, 22.653], [1.002, 2.98, 24.033], [8.113, 5.326, 19.367], [8.872, 8.134, 22.999], [10.385, 1.014, 24.32], [4.35, 1.488, 19.317], [7.824, 3.065, 20.3], [6.896, 8.469, 15.737], [7.869, 9.928, 22.996], [1.286, 2.986, 20.42], [10.406, 4.805, 24.374], [10.379, 7.183, 15.061], [5.886, 7.983, 22.215], [7.89, 6.475, 21.9], [2.723, 1.399, 20.55], [4.431, 6.358, 23.714], [4.797, 10.115, 22.9], [4.702, 9.98, 19.812], [7.316, 7.4, 18.248], [6.388, 6.81, 20.301], [5.475, 1.353, 21.032], [3.242, 2.833, 18.057], [1.177, 9.864, 23.926], [5.347, 3.296, 19.397], [4.531, 10.284, 15.329], [8.759, 9.421, 13.761], [8.644, 0.874, 14.239], [1.704, 8.215, 16.962], [9.86, 8.476, 20.387], [9.895, 4.904, 16.603], [8.547, 4.527, 15.272], [7.848, 6.427, 15.203], [5.562, 5.601, 18.616], [3.128, 1.903, 14.263], [10.065, 6.959, 18.151], [3.713, 8.776, 18.832], [7.221, 0.617, 15.321], [10.246, 0.577, 15.33], [4.102, 5.28, 13.812], [5.096, 3.659, 14.048], [8.766, 8.175, 15.131], [1.294, 1.698, 14.452], [8.877, 2.713, 14.853], [1.573, 1.727, 16.345], [4.403, 5.95, 16.348], [3.626, 7.829, 14.612], [0.841, 6.589, 16.625], [7.906, 2.561, 17.81], [6.981, 3.958, 18.624], [0.196, 1.074, 12.882], [4.976, 8.438, 17.416]]}, "run_times": ["melt and quench of 2 cells with the learned potential PET-MAD, 64 runs (172 atoms): 2,169 to 5,211 s each on 4 vCPUs (AMD EPYC, Intel Xeon).", "r²SCAN relaxation, 128 runs (172 atoms): 123 to 933 s each on 16 vCPUs (AMD EPYC, Intel Xeon).", "HSE06 single point, 4 runs (172 atoms): 501 to 856 s each on 16 vCPUs (AMD EPYC, Intel Xeon)."]}